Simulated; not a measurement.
{"formula": "Mg2ScSbO6", "space_group": "R3", "property": "second-order optical susceptibility", "method": {"name": "r²SCAN perturbation theory to third order, for the electrons at low frequency with the ions held", "program": "The DFT code, with our own scripts for the figures over directions", "known_error": "In our tests on 17 crystals with gaps over 1.5 eV in r²SCAN, a main entry was typically 15% from the one measured with infrared light and at worst 3 times it, in NaNO₂, and small entries were far rougher."}, "notes": ["The response has local fields but no excitons, and keeps r²SCAN's own gap, which is about 4.7 eV on its k-mesh, though a mesh can miss the band edges.", "d is half of χ⁽²⁾, in Voigt's notation with x along a and z along c. Symmetry, and Kleinman's at low frequency, gives the entries that aren't listed, and all change sign in the inverted crystal.", "A powder's d is Kurtz and Perry's root mean square over orientations, which ignores phase matching. The largest d is a size, without its sign.", "Miller's ratio is the powder's d over the cube of the mean linear susceptibility.", "The values leave out spin–orbit coupling.", "The remaining notes are on the crystal's structure and ground state.", "The gap in r²SCAN is typically 20 to 30% too narrow, by our tests."], "structure": {"cell": {"a": 5.205, "c": 14.033}, "sites": [["Mg", "3a", 0, 0, 0], ["Mg", "3a", 0, 0, 0.4952], ["Sc", "3a", 0, 0, 0.2098], ["Sb", "3a", 0, 0, 0.7025], ["O", "9b", 0.0339, 0.3464, 0.7706], ["O", "9b", 0.041, 0.6709, 0.275]], "relaxed_in": "r²SCAN", "starting_structure": "a calculated one from the Alexandria database"}, "values": {"powder_d_pm_per_V": 2.28, "largest_d_with_pump_and_harmonic_polarised_alike_pm_per_V": 4.22, "light_polarised_for_that_d": "along c", "d_pm_per_V": {"d33": -4.22, "d22": 2.01, "d31": 0.98, "d11": -0.61}, "refractive_indices_for_light_polarised": {"across c": 1.922, "along c": 1.909}, "miller_ratio_pm_per_V": 0.119}, "ground_state": {"method": "r²SCAN", "program": "dft", "energy_above_hull_meV_per_atom": 0, "magnetic_order": "none"}, "run_times": {"this_property": ["r²SCAN DFPT Raman tensors and χ⁽²⁾ with their ground state (10 atoms, 3×3×3 k-mesh, 4×4×4 k-mesh for the density and further k-points of its own for the field's response): 38 s on 16 vCPUs (AMD EPYC)."]}}